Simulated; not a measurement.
{"formula": "Rb3Tb3ZrS8", "space_group": "R-3m", "property": "refractive index and optical absorption", "method": {"name": "r²SCAN+rVV10 by independent particles, moved to HSE06's gap, without excitons, local fields, phonons or spin–orbit coupling", "program": "our DFT code", "known_error": "We have no test with 4f electrons held in the core, and in our tests on 54 other crystals with direct gaps over 1.2 eV, it missed the refractive index measured below the gap by 3% on average."}, "notes": ["The 4f electrons of Tb are held in the core, so every transition from or to them is missing, and the real crystal can absorb light below these onsets.", "The onsets share the error of HSE06's gap. In our tests on six semiconductors with 4f electrons in the core, HSE06's gap was narrower than the measured one, mostly an edge of absorption, by 0.35 eV on average and by up to 0.6.", "The remaining notes are on the crystal's structure and ground state.", "Tb is calculated as trivalent, with its 4f electrons held in the core, so their moment and levels are left out. Its PAW file is pslibrary's, regenerated with an added f projector that was set by agreement with VASP.", "The gap in r²SCAN+rVV10 is usually too narrow, but the 4f levels that are left out, above all Pr's and Tb's, can really lie inside a wide gap, and make the real one narrower still."], "structure": {"cell": {"a": 7.926, "c": 23.209}, "sites": [["Rb", "9d", 0.5, 0, 0.5], ["Tb", "9e", 0.5, 0, 0], ["Zr", "3a", 0, 0, 0], ["S", "6c", 0, 0, 0.2687], ["S", "18h", 0.1581, 0.8419, 0.0622]], "relaxed_in": "r²SCAN+rVV10", "starting_structure": "a calculated one from the Alexandria database"}, "values": {"refractive_index_at_long_wavelengths": 2.21, "electronic_permittivity": 4.88, "refractive_index_at_589_nm": 2.35, "refractive_index_at_589_nm_by_polarisation": {"across c": 2.41, "along c": 2.21}, "birefringence_at_long_wavelengths": 0.146, "birefringence_at_589_nm": 0.197, "abbe_number": null, "onset_of_direct_absorption_at_1_per_μm_eV": 3.03, "onset_above_band_gap_eV": 0.3, "onset_of_direct_absorption_at_10_per_μm_eV": 3.51, "direct_absorption_at_589_nm_per_μm": 0, "efficiency_of_an_ideal_solar_cell_0.5_μm_thick_by_direct_absorption_percent": 4.2}, "ground_state": {"method": "r²SCAN+rVV10", "program": "our DFT code", "energy_above_hull_meV_per_atom": 2, "magnetic_order_without_4f_moments": "none"}, "notes_on_the_results": {"notes": ["Every transition is moved up by 0.58 eV, which makes the least direct gap 2.72 eV, as in HSE06. That is also its band gap.", "The transition across r²SCAN+rVV10's least direct gap, at Γ, is weak: its Kane energy 2|p|²/m is 0.02 eV, as a mean over polarisations (0.03 across c and 0.00 along c). That is summed over the 2 transitions within about 0.03 eV of the lowest. The first transition at that point whose mean Kane energy is 1 eV or more lies 0.71 eV higher.", "Direct absorption that is under 1 per μm, but can still matter in a thick piece, begins at the least direct gap of 2.72 eV.", "Some polarisation reaches 1 per μm at 2.99 eV, and at 3.27 eV all of them do, a spread of 0.28 eV. By axis, it is first reached at 2.99 eV across c and 3.27 eV along c.", "Up to 10 eV, the mean ε₂, smoothed by 0.1 eV, has peaks of 5.4 at 3.8 eV, 4.0 at 5.3 eV and 6.8 at 7.3 eV.", "The mean index rises by 0.1261 from 656 to 486 nm, for an Abbe number of 10.7, which doesn't count, since the crystal absorbs at or near those wavelengths.", "Sunlight (AM1.5G) offers 3.8 mA/cm² above the band gap of 2.72 eV, of which a film 500 nm thick on a mirror, with no reflection at its front, absorbs 1.9. With only the radiative loss of a perfect absorber with that gap, a film's efficiency would be 4.2%."]}, "run_times": {"this_property": ["Our DFT code, HSE06 single point with band energies (15 atoms, 25 k-points, bands at 4 k-points): 69 s on 16 vCPUs (AMD EPYC).", "Our DFT code, r²SCAN+rVV10 single point with independent-particle optics (15 atoms, 50 k-points, 155 bands, k·p interpolation between the k-points): 2.8 min on 4 vCPUs (Intel Xeon).", "Our DFT code, r²SCAN+rVV10 single point with independent-particle optics (15 atoms, 50 k-points, 1 k-point for the optics, 48 empty bands): 96 s on 4 vCPUs (Intel Xeon).", "Together these used 36 vCPU-minutes."]}}